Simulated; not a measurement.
{"formula": "Sb8Te9", "space_group": "R-3m", "property": "core-level shift in X-ray photoemission", "of": {"line": "Te 3d", "reference": "NiTe₂, in space group 164"}, "method": {"name": "r²SCAN without spin–orbit coupling, with a core electron lifted to the Fermi level on one atom in a supercell of 272 atoms, and the valence electrons relaxed (ΔSCF). Our own script subtracts the reference crystal's result", "program": "VASP 6.6.1", "known_error": "In our tests on 43 lines of metals it missed the measured shifts by 0.3 eV on average, and Pd's and Pt's in intermetallics were about 0.6 too high."}, "notes": ["The sites of Te are numbered as the structure lists them, and a value without a site is the mean over its atoms.", "A positive shift is a higher binding energy than the reference's. The initial-state part is from the level's depth in the ground state, and the screening part is positive where the hole is screened less well than in the reference. Satellites, vibrations and surfaces are left out.", "The level's depth is from the crystal's own cell, and the screening part from two runs of the supercell with the same settings, with the hole and without. There the hole's atom is a species of its own, and the others may have softer PAW files.", "The reference was calculated at its measured structure."], "caution": "The crystal's structure or ground state is in some doubt; see the notes after the results.", "values": {"binding_energy_from_the_fermi_level_eV": 572.88, "binding_energy_shift_eV": 0.26, "initial_state_part_eV": -0.05, "screening_part_eV": 0.31, "binding_energy_from_the_fermi_level_by_site_eV": {"Te1": 572.84, "Te2": 572.88, "Te3": 572.8, "Te4": 572.92, "Te5": 572.96}, "binding_energy_shift_by_site_eV": {"Te1": 0.22, "Te2": 0.26, "Te3": 0.18, "Te4": 0.3, "Te5": 0.34}, "initial_state_part_by_site_eV": {"Te1": -0.18, "Te2": 0.01, "Te3": -0.19, "Te4": 0.0, "Te5": 0.05}, "screening_part_by_site_eV": {"Te1": 0.4, "Te2": 0.26, "Te3": 0.37, "Te4": 0.3, "Te5": 0.28}, "counted_from": "the Fermi level", "reference_counted_from": "the Fermi level"}, "structure": {"cell": {"a": 4.294, "c": 103.923}, "sites": [["Sb", "6c", 0, 0, 0.1179], ["Sb", "6c", 0, 0, 0.174], ["Sb", "6c", 0, 0, 0.3523], ["Sb", "6c", 0, 0, 0.4133], ["Te", "3a", 0, 0, 0], ["Te", "6c", 0, 0, 0.0637], ["Te", "6c", 0, 0, 0.2344], ["Te", "6c", 0, 0, 0.2981], ["Te", "6c", 0, 0, 0.4676]], "relaxed_in": "r²SCAN+rVV10", "starting_structure": "a measured one from the Crystallography Open Database"}, "ground_state": {"method": "r²SCAN+rVV10", "program": "our DFT code", "energy_above_hull_meV_per_atom": 3, "magnetic_order": "none"}, "notes_on_the_results": {"notes": ["The remaining notes are on the crystal's structure and ground state.", "The ground state's bands, in r²SCAN+rVV10, touch or overlap only slightly, and that functional can close a real gap."]}, "run_times": {"this_property": ["VASP, r²SCAN ground state with its core levels, 2 runs: 87 s (3 atoms, 3,757 k-points) and 14 min (17 atoms, 196 k-points) on 16 vCPUs.", "VASP, r²SCAN ΔSCF core-level binding energy from a ground state and a core-hole run, 6 runs: from 10 min (54 atoms, 25 k-points) to 13 h (272 atoms, 4 k-points) on 16 vCPUs, summing to 47 h.", "Together these used 748 vCPU-hours.", "Its runs, timed or not, include those on its reference."]}}